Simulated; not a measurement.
{"formula": "K2LiBO3", "space_group": "C2", "property": "Seebeck coefficient against doping and temperature", "of": {"carriers": "holes"}, "method": {"name": "Boltzmann equation at a constant relaxation time, on HSE06's bands with spin–orbit coupling, as our own script fitted them to its levels and r²SCAN's", "program": "The DFT code and BoltzTraP2 26.3.1", "known_error": "In our only tests with gaps over 1 eV in r²SCAN, on three oxides and TiCoSb, whose gaps reach 2.2 eV, it fell short of all 14 measured coefficients, typically by a third."}, "notes": ["BoltzTraP2 interpolated the bands from 142 k-points that symmetry leaves distinct, and misses further points near the edges by about 1 meV.", "Each mass is that of one parabolic band with as many holes and the same conductivity or Seebeck coefficient.", "The values without an axis are for grains of all orientations side by side. In so low a symmetry the axes are the conductivity's principal ones, which are found anew at each doping and temperature.", "While one sign of carrier conducts, the coefficient depends on how the relaxation time changes with energy, and not on its length. The second set of values has scattering in proportion to the density of states, which in doped crystals missed measurements by more, nearly always falling short, and sometimes had the wrong sign.", "Doping only moves the Fermi level in the static crystal's bands, which is crude at 10²¹ per cm³. Phonon drag and polarons are left out, and whether the crystal can be so doped or so heated isn't calculated.", "The remaining notes are on the crystal's structure and ground state.", "The gap in r²SCAN is typically 20 to 30% too narrow, by our tests."], "caution": "Some of these results are doubtful; see the notes after them.", "structure": {"cell": {"a": 8.718, "b": 6.062, "c": 7.329, "beta": 102.9}, "sites": [["K", "2a", 0, 0, 0], ["K", "2b", 0, 0.1625, 0.5], ["K", "4c", 0.1741, 0.6646, 0.6764], ["Li", "4c", 0.1354, 0.4066, 0.9687], ["B", "4c", 0.1477, 0.6389, 0.2166], ["O", "4c", 0.0674, 0.4374, 0.2116], ["O", "4c", 0.13, 0.8072, 0.3351], ["O", "4c", 0.2409, 0.6661, 0.0856]], "relaxed_in": "r²SCAN", "starting_structure": "a measured one from the Crystallography Open Database"}, "values": {"net_doping_per_cm3": [1e+18, 1e+19, 1e+20, 1e+21], "seebeck_coefficient_microvolt_per_K": {"300 K": [792, 594, 395, 194], "600 K": [821, 622, 424, 222], "900 K": [839, 640, 442, 241]}, "seebeck_coefficient_with_scattering_by_density_of_states_microvolt_per_K": {"300 K": [788, 590, 392, 197], "600 K": [841, 642, 444, 245], "900 K": [863, 665, 466, 267]}, "seebeck_coefficient_by_axis_microvolt_per_K": {"best conducting": {"300 K": [793, 595, 396, 193], "600 K": [806, 608, 409, 205], "900 K": [814, 616, 417, 213]}, "second": {"300 K": [784, 586, 388, 193], "600 K": [857, 658, 460, 264], "900 K": [884, 685, 487, 288]}, "third": {"300 K": [797, 599, 401, 208], "600 K": [907, 709, 511, 317], "900 K": [928, 730, 531, 332]}}, "conductivity_over_relaxation_time_1e18_per_ohm_m_s": {"300 K": [0.0027, 0.027, 0.27, 2.5], "600 K": [0.0019, 0.019, 0.18, 1.7], "900 K": [0.0014, 0.014, 0.14, 1.4]}, "conductivity_over_relaxation_time_by_axis_1e18_per_ohm_m_s": {"best conducting": {"300 K": [0.0068, 0.068, 0.68, 6.5], "600 K": [0.0045, 0.045, 0.44, 4.1], "900 K": [0.0031, 0.031, 0.31, 2.9]}, "second": {"300 K": [0.00084, 0.0084, 0.083, 0.75], "600 K": [0.00065, 0.0065, 0.064, 0.62], "900 K": [0.00061, 0.006, 0.06, 0.6]}, "third": {"300 K": [0.00047, 0.0047, 0.047, 0.43], "600 K": [0.00047, 0.0047, 0.047, 0.47], "900 K": [0.00056, 0.0056, 0.056, 0.57]}}, "fermi_level_below_the_valence_band_top_eV": {"300 K": [-0.19, -0.13, -0.07, -0.01], "600 K": [-0.42, -0.3, -0.18, -0.06], "900 K": [-0.66, -0.48, -0.3, -0.12]}, "conductivity_mass_in_electron_masses": {"300 K": [10, 10, 10, 11], "600 K": [15, 15, 15, 16], "900 K": [20, 20, 20, 21]}, "seebeck_mass_in_electron_masses": {"300 K": [10, 10, 10, 9.1], "600 K": [6.3, 6.3, 6.3, 5.8], "900 K": [4.8, 4.8, 4.8, 4.5]}, "highest_power_factor_over_relaxation_time_1e10_W_per_m_K2_s": {"300 K": 9.5, "600 K": 8.6, "900 K": 7.8}, "doping_at_that_power_factor_per_cm3": {"300 K": 1e+21, "600 K": 1e+21, "900 K": 1e+21}, "seebeck_coefficient_at_that_power_factor_microvolt_per_K": {"300 K": 194, "600 K": 222, "900 K": 241}, "gap_of_these_bands_eV": 5.52}, "ground_state": {"method": "r²SCAN", "program": "dft", "energy_above_hull_meV_per_atom": 0, "magnetic_order": "none"}, "notes_on_the_results": {"notes": ["The holes are so heavy that they may hop rather than move in bands, which the calculation assumes.", "The bands are r²SCAN's, corrected by a fit to HSE06's own levels at 46 k-points. Near the edges the fit misses a point that is left out of it by about 1 meV, on average.", "The bands have a gap of 5.52 eV, against a gap of 4.48 eV in r²SCAN with spin–orbit coupling.", "Within 0.3 eV of their top, the valence bands have maxima at the zone-boundary point k = (1, 0, 0) (one valley) and at Γ (one valley, 0.11 eV lower). Here k is in the reciprocal axes of the conventional cell. Valleys with a barrier of under 15 meV between them count as one.", "The highest power factor is sought among the dopings of 10¹⁷ to 10²¹ per cm³ that give the coefficient the carriers' own sign, and leave the Fermi level within 0.5 eV of the gap. At 300, 600 and 900 K it is still rising at one of those limits."]}, "run_times": {"this_property": ["r²SCAN+SOC single point with band energies, 5 runs (14 atoms, 48 k-points): from 10 s (bands at 4 k-points) to 24 s (bands at 74 k-points) on 16 vCPUs (AMD EPYC), summing to 83 s.", "Gaussian-process model of a hybrid's correction to the bands, 3 runs: 2 s each on 4 vCPUs (AMD EPYC), summing to 6 s.", "HSE06+SOC single point with band energies, 2 runs (14 atoms, 30 k-points, light settings): 96 s (bands at 15 k-points) and 1.8 min (bands at 19 k-points) on 16 vCPUs (AMD EPYC).", "BoltzTraP2, band interpolation and Boltzmann transport (14 atoms, 16 bands, 142 irreducible k-points): 8 s on 4 vCPUs (AMD EPYC).", "BoltzTraP2, band interpolation and search for valleys (14 atoms, 16 bands, 142 irreducible k-points): 3 s on 4 vCPUs (AMD EPYC).", "Together these used 78 vCPU-minutes."]}}